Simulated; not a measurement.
{"formula": "Ca4MnNb3N8", "space_group": "R-3m", "property": "magnetocrystalline anisotropy and orbital moments", "method": {"name": "r²SCAN with spin–orbit coupling, by second variation with a local stand-in for r²SCAN's exchange–correlation kernel in the spins' response", "program": "dft", "known_error": "On 20 ferromagnetic metals in our tests, given their measured structures and orders, it had the measured easy direction for 15 and the anisotropy constant within a factor of two for 10, but another order can reverse its sign."}, "notes": ["Orbital moments are means over a site's atoms, within atomic spheres, in second variation, and positive where parallel to the atom's spin.", "The anisotropy field is 2K/M, the magnetic hardness is √(K/μ₀M²), and the bound on the energy product is for a coercivity as large as that field.", "The finest k-mesh has 1,536 points, with 113 empty bands and a smearing of 0.1 eV.", "The anisotropy is for 0 K, and includes the dipolar energy. We haven't tested the orbital moments against measurements.", "The remaining notes are on the crystal's structure and ground state.", "r²SCAN can give a metal moments that are too large, or that the real one lacks, and can choose the wrong order."], "caution": "The crystal's structure or ground state is in some doubt; see the notes after the results.", "values": {"anisotropy_constant_MJ_per_m3": 0.026, "anisotropy_energy_meV_per_magnetic_atom": 0.031, "easy_axis": "b", "hard_axis": "[−0.53 −0.27 1]", "direction_is_clear_of_the_k_point_error": true, "anisotropy_field_T": 0.24, "magnetic_hardness_parameter": 0.66, "bound_on_the_energy_product_kJ_per_m3": 15, "spin_magnetisation_T": 0.27, "orbital_moments_μB": {"spins along b": {"Mn": -0.01, "Nb": -0.003}, "spins along [1 0.50 0.06]": {"Mn": -0.009, "Nb": -0.003}}}, "structure": {"cell": {"a": 6.386, "c": 16.469}, "sites": [["Ca", "3a", 0, 0, 0], ["Ca", "9e", 0.5, 0, 0], ["Mn", "3b", 0, 0, 0.5], ["Nb", "9d", 0.5, 0, 0.5], ["N", "6c", 0, 0, 0.2382], ["N", "18h", 0.161, 0.839, 0.0967]], "relaxed_in": "r²SCAN", "starting_structure": "a calculated one from the Alexandria database"}, "ground_state": {"method": "r²SCAN", "program": "dft", "energy_above_hull_meV_per_atom": 49, "magnetic_order": "ferromagnetic"}, "notes_on_the_results": {"notes": ["Spin–orbit coupling is added to the collinear state by second variation. In r²SCAN the spin moments within atomic spheres are Mn 3.78, Nb 0.06 μB.", "The easiest direction is b. Spins along [1 0.50 0.06] cost 0.0311 meV per magnetic atom more, and along [−0.53 −0.27 1], the hardest, 0.1507. The barrier between the first two is K = 0.0257 MJ/m³, to within about 0.0013 from the k-points and their smearing. The order has less symmetry than the crystal, and these directions are for one of its domains.", "In meV per magnetic atom, the energy along [1 0.50 0.06] less that along b is made of +0.0306 from spin–orbit coupling in second variation and +0.0005 from the dipolar fields of every atom's moment (without a sample's shape). Half the change in each element's spin–orbit energy is Ca +0.0001, Mn +0.0290, Nb +0.0025, N −0.0008. That splits what two elements cause together equally between them, and would add up to the first part if second order were exact.", "The remaining notes are on the crystal's structure and ground state.", "Without a U, r²SCAN may turn an insulating nitride with moments into a metal: in our tests HSE06 opened a gap of over 0.3 eV in 12 of 40 such metals."]}, "run_times": {"this_property": ["r²SCAN single point with force-theorem magnetic anisotropy, 2 runs (16 atoms, 192 k-points, spin-polarised): 85 s and 5.7 min (1,536-point k-mesh for the non-self-consistent bands) on 16 vCPUs (Intel Xeon).", "pymatgen, Ewald sums of magnetic dipoles: 1 s on 4 vCPUs (AMD EPYC).", "Together these used 1.9 vCPU-hours."]}}